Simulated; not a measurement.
{"formula": "Sc4Pd5Cu", "space_group": "P4/mmm", "property": "electric field gradients and quadrupole couplings", "method": {"name": "r²SCAN", "program": "our DFT code", "known_error": "In our tests on 74 crystals, 83 quadrupole couplings of various elements lay typically 10% from the measured ones, and within 25% four times in five, though small ones can be far off."}, "notes": ["The gradients are for atoms at rest. Vzz is the tensor's principal value of largest size. A coupling is the size of eQVzz/h, for the isotope's tabulated quadrupole moment Q (Stone, IAEA, INDC(NDS)-0833, 2021). A site's number counts its element's sites in the structure's order."], "caution": "Some of these results are doubtful; see the notes after them.", "values": {"sites": {"Sc1": {"Vzz_1e21_V_per_m2": 0.1, "asymmetry": 0.0, "isotope": "45Sc", "quadrupole_coupling_size_MHz": 0.509, "highest_NQR_line_MHz": 0.109}, "Sc2": {"Vzz_1e21_V_per_m2": 0.82, "asymmetry": 0.0, "isotope": "45Sc", "quadrupole_coupling_size_MHz": 4.37, "highest_NQR_line_MHz": 0.937}, "Pd1": {"Vzz_1e21_V_per_m2": -0.57, "asymmetry": 0.0, "isotope": "105Pd", "quadrupole_coupling_size_MHz": 9.16, "highest_NQR_line_MHz": 2.75}, "Pd2": {"Vzz_1e21_V_per_m2": -2.01, "asymmetry": 0.0, "isotope": "105Pd", "quadrupole_coupling_size_MHz": 32.1, "highest_NQR_line_MHz": 9.64}, "Pd3": {"Vzz_1e21_V_per_m2": -3.46, "asymmetry": 0.0, "isotope": "105Pd", "quadrupole_coupling_size_MHz": 55.3, "highest_NQR_line_MHz": 16.6}, "Cu": {"Vzz_1e21_V_per_m2": 4.08, "asymmetry": 0.0, "Vzz_axis": "along c (towards a neighbouring Sc)", "isotope": "63Cu", "quadrupole_coupling_size_MHz": 21.7, "highest_NQR_line_MHz": 10.9}}}, "structure": {"cell": {"a": 3.295, "c": 15.532}, "sites": [["Sc", "2g", 0, 0, 0.1064], ["Sc", "2g", 0, 0, 0.3186], ["Pd", "1c", 0.5, 0.5, 0], ["Pd", "2h", 0.5, 0.5, 0.2112], ["Pd", "2h", 0.5, 0.5, 0.4123], ["Cu", "1b", 0, 0, 0.5]], "relaxed_in": "r²SCAN", "starting_structure": "a calculated one from the Alexandria database"}, "ground_state": {"method": "r²SCAN", "program": "our DFT code", "energy_above_hull_meV_per_atom": 37, "magnetic_order": "none"}, "notes_on_the_results": {"notes": ["By Löwdin's projections, Cu's d orbitals hold 9.80 electrons, and dxy + dx²−y² − (dxz + dyz)/2 − dz² is +0.05, with z along the axis of Vzz. These counts move charge from anions to cations, so they compare only between sites with like neighbours, and to about 0.03 electron. A positive imbalance makes Vzz more positive, but uneven p orbitals, which aren't counted, often outweigh it.", "The gradient at Pd1, Pd2 and Pd3 is what is left of large parts that cancel. In our repeats of gradients over 0.3 × 10²¹ V/m² that passed our other checks, our DFT code's and VASP's sizes differed by over a quarter at 3 of 36 sites of Pd and 12 of 55 of Pt.", "At Sc1, Sc2, Pd1, Pd2 and Pd3, a coarser mesh of k-points may change the gradient by up to a quarter, or by 0.04 × 10²¹ V/m² where it is small."]}, "run_times": {"this_property": ["Our DFT code, r²SCAN single point with electric field gradients, 2 runs (10 atoms): 12 s (1,176 k-points) and 21 s (2,352 k-points) on 16 vCPUs (AMD EPYC).", "Our DFT code, r²SCAN single point (10 atoms, 512 k-points): 33 s on 4 vCPUs (AMD EPYC).", "Together these used 11 vCPU-minutes."]}}